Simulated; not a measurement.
{"formula": "C32H22O2", "space_group": "P-1", "property": "band gap", "method": {"name": "HSE06, without phonons or spin–orbit coupling, but for the values that name the coupling", "program": "dft", "known_error": ""}, "notes": ["Coordinates of k are in the reciprocal axes of the conventional cell."], "values": {"band_gap_eV": 1.94, "gap_type": "indirect", "valence_top_at": "zone-boundary point k = (0, 0, 0.5)", "conduction_bottom_at": "zone-boundary point k = (0, 0.5, 0.5)", "least_direct_gap_eV": 1.98, "least_direct_gap_at": "zone-boundary point k = (0, 0.5, 0.5)", "band_gap_with_spin_orbit_eV": 1.94}, "structure": {"cell": {"a": 3.858, "b": 9.51, "c": 14.077, "alpha": 79.31, "beta": 87.06, "gamma": 86.11}, "sites": [["C", "2i", 0.0087, 0.1508, 0.485], ["C", "2i", 0.0331, 0.3022, 0.4683], ["C", "2i", 0.1523, 0.9216, 0.4288], ["C", "2i", 0.1645, 0.0726, 0.4137], ["C", "2i", 0.1985, 0.3733, 0.3871], ["C", "2i", 0.227, 0.4201, 0.8509], ["C", "2i", 0.2705, 0.867, 0.2628], ["C", "2i", 0.2965, 0.3715, 0.9476], ["C", "2i", 0.3092, 0.8373, 0.359], ["C", "2i", 0.3466, 0.1505, 0.3324], ["C", "2i", 0.3568, 0.831, 0.0949], ["C", "2i", 0.361, 0.296, 0.3191], ["C", "2i", 0.3629, 0.3427, 0.7819], ["C", "2i", 0.4258, 0.7841, 0.1926], ["C", "2i", 0.4227, 0.7969, 0.9226], ["C", "2i", 0.4953, 0.7538, 0.0253], ["H", "2i", 0.0806, 0.638, 0.4784], ["H", "2i", 0.0612, 0.5164, 0.829], ["H", "2i", 0.1037, 0.9592, 0.2322], ["H", "2i", 0.2137, 0.4888, 0.3758], ["H", "2i", 0.1908, 0.9272, 0.073], ["H", "2i", 0.1947, 0.4294, 1.0035], ["H", "2i", 0.3012, 0.3808, 0.7069], ["H", "2i", 0.4863, 0.0927, 0.2817], ["H", "2i", 0.4213, 0.266, 0.1252], ["H", "2i", 0.5095, 0.3521, 0.258], ["H", "2i", 0.4653, 0.7419, 0.39], ["O", "2i", 0.2109, 0.891, 0.8887]], "relaxed_in": "r²SCAN+rVV10", "starting_structure": "a measured one from the Crystallography Open Database"}, "ground_state": {"method": "r²SCAN+rVV10", "program": "dft", "energy_above_hull_meV_per_atom": 201, "band_gap_eV": 1.39, "magnetic_order": "none"}, "notes_on_the_results": {"notes": ["Spin–orbit coupling doesn't change the gap in r²SCAN on this structure, and so is taken not to change HSE06's.", "The remaining notes are on the crystal's structure and ground state.", "Its volume ends 6% smaller than in the measured structure from which it began. The calculation leaves out thermal and zero-point expansion."]}, "run_times": {"this_property": ["HSE06 single point with band energies (56 atoms, 32 k-points, bands at 5 k-points): 42 s on 32 vCPUs (Intel Xeon).", "r²SCAN single point, 2 runs (56 atoms): 7 s (20 k-points) and 25 s (80 k-points) on 16 vCPUs (Intel Xeon).", "r²SCAN single point with band energies, 2 runs (56 atoms, 20 k-points): 7 s (bands at 45 k-points) and 12 s (bands at 112 k-points) on 16 vCPUs (AMD EPYC).", "r²SCAN+SOC single point with band energies (56 atoms, 20 k-points, with a search for the band edges over many further k-points): 25 s on 16 vCPUs (Intel Xeon).", "Together these used 43 vCPU-minutes.", "Of these, the runs added for a study of the band edges with spin–orbit coupling (methods run: r²SCAN, r²SCAN+SOC) used 20 vCPU-minutes.", "A calculation may also rest on runs that weren't added for it."]}}